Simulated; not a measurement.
{"formula": "C3H3N7O3", "space_group": "P-1", "property": "relaxed structure and formation energy", "method": {"name": "r²SCAN+rVV10", "program": "dft", "known_error": "On molecular and organic crystals with hydrogen in our tests, none with a Hubbard U, it put 14 formation energies 0.1 eV per atom below their measured enthalpies, and made volumes 5% too small, on average. Its competing phases and elements may have used any of our builds. Put on one zero, their energies agreed within 0.13 meV per atom in nine of ten, but about one magnetic run in fifty ended in another state."}, "notes": ["A learned potential took the relaxation's first steps, and DFT finished it. No distortion of lower symmetry was looked for, except any that an order of spins or orbitals brings, so the crystal may be unstable against one.", "The hull is built from a list of measured and predicted phases of these elements, in the same method. Most of those were relaxed by a learned potential and then loosely by DFT, which in a few left the potential's cell as it was.", "The cohesive energy is relative to free atoms, and not to free molecules.", "An organic compound can lie far above the hull and still keep, since its bonds change only over high barriers.", "The groups are judged by their atoms' distances, and leave out bonds to metals.", "A label such as C1 counts that element's sites, in the structure's order.", "The formation energy is relative to graphite, H₂ molecules, O₂ molecules and N₂ molecules.", "Our list of phases has no other structure of this formula, so none was compared.", "In a crystal of molecules, the gap in r²SCAN+rVV10 was typically 35 to 45% narrower than by G₀W₀ in our tests."], "structure": {"cell": {"a": 5.087, "b": 7.568, "c": 9.216, "alpha": 99.1, "beta": 96.38, "gamma": 105.51}, "sites": [["C", "2i", 0.0511, 0.2578, 0.1832], ["C", "2i", 0.1244, 0.8, 0.0422], ["C", "2i", 0.3284, 0.8491, 0.1806], ["H", "2i", 0.2448, 0.9057, 0.2756], ["H", "2i", 0.4559, 0.2631, 0.1289], ["H", "2i", 0.4798, 0.0526, 0.8325], ["O", "2i", 0.2493, 0.1342, 0.6337], ["O", "2i", 0.311, 0.4339, 0.6873], ["O", "2i", 0.3856, 0.6771, 0.204], ["N", "2i", 0.0894, 0.7225, 0.5972], ["N", "2i", 0.1103, 0.2875, 0.3361], ["N", "2i", 0.1377, 0.2099, 0.9546], ["N", "2i", 0.1898, 0.7706, 0.9027], ["N", "2i", 0.2481, 0.2472, 0.1001], ["N", "2i", 0.2478, 0.7276, 0.5207], ["N", "2i", 0.3699, 0.2919, 0.697]], "relaxed_in": "r²SCAN+rVV10", "before_relaxation": {"source": "a measured one from the Crystallography Open Database", "space_group": "P-1", "cell": {"a": 5.125, "b": 7.715, "c": 9.31, "alpha": 99.72, "beta": 96.58, "gamma": 103.92}, "sites": [["C", "2i", 0.0458, 0.2585, 0.1802], ["C", "2i", 0.1303, 0.8015, 0.0427], ["C", "2i", 0.3351, 0.8509, 0.1797], ["H", "2i", 0.2611, 0.9058, 0.2646], ["H", "2i", 0.4135, 0.2664, 0.132], ["H", "2i", 0.4973, 0.0607, 0.8321], ["O", "2i", 0.254, 0.1381, 0.632], ["O", "2i", 0.3096, 0.4312, 0.6885], ["O", "2i", 0.3928, 0.6809, 0.2024], ["N", "2i", 0.0915, 0.7227, 0.6016], ["N", "2i", 0.1119, 0.2904, 0.3333], ["N", "2i", 0.1291, 0.2105, 0.9524], ["N", "2i", 0.1944, 0.7726, 0.903], ["N", "2i", 0.2401, 0.2496, 0.0977], ["N", "2i", 0.2493, 0.7295, 0.528], ["N", "2i", 0.3697, 0.2912, 0.6976]]}}, "values": {"formation_energy_eV_per_atom": 0.034, "energy_above_hull_meV_per_atom": 579, "cohesive_energy_eV_per_atom": 4.48, "band_gap_eV": 3.28, "gap_is_direct": false, "least_direct_gap_eV": 3.3, "density_g_per_cm3": 1.84, "volume_Å3_per_atom": 10.41, "magnetic_order": "none", "covalent_groups_of_non_metals_per_formula_unit": {"C3H3N7O3": 1}, "dimensions_of_bonding": 0, "is_polar": false, "nearest_neighbours_Å": {"H–N": 1.03, "C–H": 1.09, "N–N": 1.12, "O–N": 1.2, "C–N": 1.32}, "neighbours": {"C1": "3 N (1 at 1.33, 1 at 1.34 and 1 at 1.38 Å)", "C2": "2 N at 1.32 and 1.36 Å and 1 C at 1.48 Å", "C3": "2 H at 1.09 Å (111° apart), 1 O at 1.45 Å and 1 C at 1.48 Å (O–C–C 106°)", "H1 and H3": "1 C at 1.09 Å", "H2": "1 N at 1.03 Å, facing 1 N at 1.93 Å (N–H···N 155°)", "O1 and O2": "1 N at 1.20 Å", "O3": "1 N at 1.40 Å and 1 C at 1.45 Å (N–O–C 113°)", "N1": "2 N at 1.12 and 1.24 Å (171° apart)", "N2 and N3": "1 N at 1.24 to 1.35 Å and 1 C at 1.32 to 1.38 Å (N–N–C 103 to 116°)", "N4": "2 C at 1.33 and 1.36 Å (102° apart)", "N5": "1 H at 1.03 Å, 1 C at 1.34 Å and 1 N at 1.35 Å (C–N–N 109°)", "N6": "1 N at 1.12 Å", "N7": "3 O (2 at 1.20 and 1 at 1.40 Å, the nearest two 129° apart)"}, "lowest_mixture_of_other_formulas": [{"formula": "C3H3O3N3", "space_group": "C2/c", "share_of_atoms": 0.75, "formation_energy_eV_per_atom": -0.711, "structure_is_from": "the Materials Project"}, {"formula": "N2", "space_group": "P4_2/mnm", "share_of_atoms": 0.25, "formation_energy_eV_per_atom": -0.047, "structure_is_from": "the Materials Project"}], "energy_above_that_mixture_meV_per_atom": 579}, "measured": ["Measured at 150 K: a = 5.125 Å, b = 7.715 Å, c = 9.310 Å, α = 99.72°, β = 96.58° and γ = 103.92° (Yang et al., New Journal of Chemistry, 2020; COD 7059604). The relaxed volume is 4.1% smaller. In the measured cell, the relaxed fractional coordinates put every atom but H within 0.07 Å of its measured place, and every H within 0.23 Å. A measured place of H is often rough, above all where it was found with X-rays, which hardly see H and put it too near the atom that it is bonded to.", "Measured: volume 10.86 Å³/atom (150 K, diffraction)."], "notes_on_the_results": {"notes": ["The strongest bonds, judged by their lengths, form separate C₃H₃O₃N₇ groups, and the shortest contact between those is H–N at 1.93 Å. Between atoms other than H it is N–N at 2.85 Å.", "The relaxed crystal is itself among the listed phases, and the Materials Project or the COD lists a sample in its space group.", "No moments survive from a start with parallel spins.", "The band gap is indirect, from the zone-boundary point k = (0.5, 0, 0) to the zone-boundary point k = (0, 0, 0.5). The least direct gap lies at a point near k = (0.37, 0.16, −0.17). Here k is in the reciprocal axes of the conventional cell."]}, "run_times": {"relaxation_and_ground_state": ["The learned potential PET-MAD, first guess at the structure, which DFT may not use (32 atoms): 27 s on 4 vCPUs (AMD EPYC).", "r²SCAN+rVV10 single point (32 atoms, 30 k-points, spin-polarised): 8 s on 16 vCPUs (AMD EPYC).", "r²SCAN+rVV10 relaxation, 2 runs (32 atoms): 15 s (128 k-points, 2 steps) and 27 s (30 k-points, 16 steps) on 16 vCPUs (AMD EPYC).", "r²SCAN+rVV10 single point with band energies, 2 runs (32 atoms, 30 k-points): 10 s (bands at 44 k-points) and 11 s (bands at 110 k-points) on 16 vCPUs (AMD EPYC).", "Together these used 21 vCPU-minutes."]}}